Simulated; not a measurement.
{"material": "Si₀.₃₄₃₇₅Ge₀.₆₅₆₂₅/Ge₀.₉₃₇₅Sn₀.₀₆₂₅ on Ge(001)", "family": "junctions of silicon, germanium and tin", "design": {"substrate": "Ge", "face": "001", "first": "Si0.34375Ge0.65625", "second": "Ge0.9375Sn0.0625"}, "junction": "Si₀.₃₄₃₇₅Ge₀.₆₅₆₂₅/Ge₀.₉₃₇₅Sn₀.₀₆₂₅ on Ge(001)", "substrate": "Ge", "face": "001", "method": "VASP. Each layer is strained to the substrate's lattice and relaxed in r²SCAN+rVV10. Its band edges are HSE06's, plus the shift that spin–orbit coupling gives the valence edge in r²SCAN. A superlattice of the two, relaxed in r²SCAN, lines them up. An alloy's conduction edge is the centre of its lowest unfolded valley. Its valence edge comes from the centre of its cell's three top levels, split again by the standard three-band formula, with its parents' calculated splitting under this strain and the cell's own strength of spin–orbit coupling.", "check_against_measurements": {"summary": "Against 19 measured junctions on (001), the barrier for holes missed by 0.10 eV on average, which passed narrowly. Most were measured by only one laboratory each, 17 have pure silicon as one side, and only three differ in tin, by up to 10%. The four barriers for electrons all join silicon to alloys with at most 35% germanium, so those in germanium-rich or tin alloys are unchecked, as are junctions of germanium with its tin alloys, the (110) face and the gaps.", "properties": {"barrier for holes": {"bar": "met", "least_change_taken_as_resolved": "0.2 eV"}, "barrier for electrons": {"bar": "missed, with only four measured junctions against the six needed, though those were 0.05 eV off on average", "least_change_taken_as_resolved": "0.2 eV"}}}, "limits": "The atoms are at rest and the interfaces abrupt. Each layer is taken as coherent and uniform, whether or not it could be grown so. This method's gaps are mostly too small, by up to about 0.3 eV in cubic III–V compounds, 0.5 in cubic II–VI ones and 0.9 in ZnO, so it can close a narrow gap that is really open. Against the centre of the top levels in cells of 256 atoms, in r²SCAN without spin–orbit coupling, an alloy's valence edge was mostly within 0.04 eV, but up to 0.12 too low in alloys of very unlike anions, whose highest, partly localised level lay up to 0.18 above it. The small cell also mixes the valleys, so the conduction edge can lie 0.3 eV above the cell's lowest level, and is then uncertain by about 0.1.", "definition": "A barrier is the step in energy that a carrier meets in passing from the first layer into the second, as the mean of the superlattice's two interfaces. For electrons it is the second layer's conduction edge less the first's, and for holes the first layer's valence edge less the second's.", "barriers_eV": {"HSE06": {"electrons": 0.137, "holes": -0.256}, "HSE06 with spin–orbit coupling": {"electrons": 0.137, "holes": -0.329}}, "alignment_as_calculated": "of type II, with electrons in the first layer and holes in the second, whose edges lie 0.41 eV apart, though its smaller barrier is near enough to zero for the method's error to change the type", "first_layer": {"material": "Si0.34375Ge0.65625", "cell": "one special quasirandom structure of 32 atoms", "unstrained_a_by_Vegards_law_A": 5.575, "mean_strain_in_plane_percent": 1.35, "strain_along_growth_axis_percent": -1.18, "mean_tensile_stress_in_plane_GPa": 2.2, "mean_bond_lengths_A": {"Ge–Ge": 2.452, "Si–Ge": 2.415, "Si–Si": 2.376}, "band_gap_eV": {"HSE06": 0.772, "HSE06 with spin–orbit coupling": 0.737}, "HSE06_valleys_above_conduction_edge_eV": {"Δ": [0.27, 0.26, 0.0], "X": [0.38, 0.38, 0.14], "L": [0.29, 0.27, 0.27, 0.29], "Γ": [0.93]}, "splitting_of_top_two_valence_bands_from_its_parents_under_this_strain_eV": 0.14, "small_cells_own_highest_level_above_the_valence_edge_eV": -0.0, "structure_before_relaxing": {"cell_A": [[7.99, 0.0, 0.0], [0.0, 7.99, 0.0], [0.0, 0.0, 11.011]], "symbols": ["Ge", "Ge", "Ge", "Si", "Si", "Ge", "Ge", "Ge", "Ge", "Ge", "Si", "Ge", "Si", "Si", "Si", "Ge", "Ge", "Ge", "Ge", "Ge", "Si", "Si", "Ge", "Ge", "Ge", "Si", "Si", "Ge", "Ge", "Ge", "Si", "Ge"], "positions_A": [[0.0, 0.0, 0.688], [1.998, 0.0, 2.065], [1.998, 1.998, 3.441], [0.0, 1.998, 4.817], [0.0, 0.0, 6.194], [1.998, 0.0, 7.57], [1.998, 1.998, 8.946], [0.0, 1.998, 10.323], [0.0, 3.995, 0.688], [1.998, 3.995, 2.065], [1.998, 5.993, 3.441], [0.0, 5.993, 4.817], [0.0, 3.995, 6.194], [1.998, 3.995, 7.57], [1.998, 5.993, 8.946], [0.0, 5.993, 10.323], [3.995, 0.0, 0.688], [5.993, 0.0, 2.065], [5.993, 1.998, 3.441], [3.995, 1.998, 4.817], [3.995, 0.0, 6.194], [5.993, 0.0, 7.57], [5.993, 1.998, 8.946], [3.995, 1.998, 10.323], [3.995, 3.995, 0.688], [5.993, 3.995, 2.065], [5.993, 5.993, 3.441], [3.995, 5.993, 4.817], [3.995, 3.995, 6.194], [5.993, 3.995, 7.57], [5.993, 5.993, 8.946], [3.995, 5.993, 10.323]]}, "structure_after_relaxing": {"cell_A": [[7.99, 0.0, 0.0], [0.0, 7.99, 0.0], [0.0, 0.0, 11.018]], "symbols": ["Ge", "Ge", "Ge", "Si", "Si", "Ge", "Ge", "Ge", "Ge", "Ge", "Si", "Ge", "Si", "Si", "Si", "Ge", "Ge", "Ge", "Ge", "Ge", "Si", "Si", "Ge", "Ge", "Ge", "Si", "Si", "Ge", "Ge", "Ge", "Si", "Ge"], "positions_A": [[0.004, -0.017, 0.681], [1.989, -0.03, 2.094], [1.968, 1.989, 3.489], [-0.003, 2.0, 4.881], [-0.028, 0.01, 6.192], [1.994, -0.026, 7.542], [1.993, 2.025, 8.922], [-0.005, 1.999, 10.332], [-0.031, 4.015, 0.706], [1.994, 4.023, 2.1], [1.993, 5.999, 3.468], [-0.003, 5.989, 4.826], [0.025, 3.984, 6.198], [1.967, 4.021, 7.563], [1.989, 5.968, 8.911], [-0.005, 5.992, 10.27], [3.991, -0.014, 0.687], [6.001, -0.028, 2.093], [6.024, 2.025, 3.468], [4.0, 1.974, 4.861], [4.024, -0.016, 6.212], [5.997, -0.027, 7.54], [5.996, 1.967, 8.914], [3.999, 2.003, 10.327], [4.026, 4.01, 0.712], [5.997, 4.023, 2.1], [5.998, 5.968, 3.447], [4.0, 6.016, 4.803], [3.968, 4.011, 6.219], [6.023, 4.021, 7.562], [6.0, 6.02, 8.905], [3.999, 5.988, 10.265]]}}, "second_layer": {"material": "Ge0.9375Sn0.0625", "cell": "one special quasirandom structure of 32 atoms", "unstrained_a_by_Vegards_law_A": 5.705, "mean_strain_in_plane_percent": -0.96, "strain_along_growth_axis_percent": 0.88, "mean_tensile_stress_in_plane_GPa": -1.5, "mean_bond_lengths_A": {"Ge–Ge": 2.447, "Ge–Sn": 2.57}, "band_gap_eV": {"HSE06": 0.653, "HSE06 with spin–orbit coupling": 0.546}, "HSE06_valleys_above_conduction_edge_eV": {"L": [0.0, 0.01, 0.01, 0.0], "Γ": [0.0], "Δ": [0.22, 0.22, 0.38], "X": [0.34, 0.39, 0.52]}, "splitting_of_top_two_valence_bands_from_its_parents_under_this_strain_eV": 0.082, "small_cells_own_highest_level_above_the_valence_edge_eV": 0.011, "structure_before_relaxing": {"cell_A": [[7.99, 0.0, 0.0], [0.0, 7.99, 0.0], [0.0, 0.0, 11.514]], "symbols": ["Ge", "Ge", "Ge", "Ge", "Ge", "Ge", "Ge", "Ge", "Ge", "Ge", "Ge", "Ge", "Ge", "Ge", "Ge", "Ge", "Ge", "Ge", "Ge", "Ge", "Ge", "Sn", "Ge", "Ge", "Ge", "Ge", "Ge", "Ge", "Ge", "Ge", "Ge", "Sn"], "positions_A": [[0.0, 0.0, 0.72], [1.998, 0.0, 2.159], [1.998, 1.998, 3.598], [0.0, 1.998, 5.038], [0.0, 0.0, 6.477], [1.998, 0.0, 7.916], [1.998, 1.998, 9.355], [0.0, 1.998, 10.795], [0.0, 3.995, 0.72], [1.998, 3.995, 2.159], [1.998, 5.993, 3.598], [0.0, 5.993, 5.038], [0.0, 3.995, 6.477], [1.998, 3.995, 7.916], [1.998, 5.993, 9.355], [0.0, 5.993, 10.795], [3.995, 0.0, 0.72], [5.993, 0.0, 2.159], [5.993, 1.998, 3.598], [3.995, 1.998, 5.038], [3.995, 0.0, 6.477], [5.993, 0.0, 7.916], [5.993, 1.998, 9.355], [3.995, 1.998, 10.795], [3.995, 3.995, 0.72], [5.993, 3.995, 2.159], [5.993, 5.993, 3.598], [3.995, 5.993, 5.038], [3.995, 3.995, 6.477], [5.993, 3.995, 7.916], [5.993, 5.993, 9.355], [3.995, 5.993, 10.795]]}, "structure_after_relaxing": {"cell_A": [[7.99, 0.0, 0.0], [0.0, 7.99, 0.0], [0.0, 0.0, 11.511]], "symbols": ["Ge", "Ge", "Ge", "Ge", "Ge", "Ge", "Ge", "Ge", "Ge", "Ge", "Ge", "Ge", "Ge", "Ge", "Ge", "Ge", "Ge", "Ge", "Ge", "Ge", "Ge", "Sn", "Ge", "Ge", "Ge", "Ge", "Ge", "Ge", "Ge", "Ge", "Ge", "Sn"], "positions_A": [[0.002, 0.001, 0.717], [1.983, 0.017, 2.181], [1.981, 2.015, 3.597], [0.015, 2.013, 5.012], [0.079, 0.014, 6.373], [1.977, 0.02, 7.878], [1.995, 2.0, 9.352], [0.015, 2.014, 10.815], [0.02, 3.995, 0.738], [1.982, 3.98, 2.182], [1.997, 5.977, 3.576], [0.015, 5.974, 5.012], [0.0, 3.975, 6.456], [1.981, 3.98, 7.89], [1.915, 5.997, 9.266], [0.024, 5.976, 10.805], [3.996, 0.086, 0.798], [6.01, 0.017, 2.181], [6.009, 1.998, 3.618], [3.978, 2.013, 5.013], [3.909, -0.001, 6.396], [6.004, 0.015, 7.895], [5.988, 2.08, 9.439], [3.975, 2.018, 10.827], [3.981, 3.916, 0.821], [6.011, 3.98, 2.182], [5.992, 5.993, 3.597], [3.978, 5.976, 5.013], [3.995, 3.993, 6.477], [6.009, 3.971, 7.9], [6.085, 5.9, 9.352], [3.98, 5.982, 10.81]]}}, "superlattice_before_relaxing": {"cell_A": [[7.99, 0.0, 0.0], [0.0, 7.99, 0.0], [0.0, 0.0, 33.793]], "symbols": ["Ge", "Ge", "Ge", "Si", "Si", "Ge", "Ge", "Ge", "Ge", "Ge", "Si", "Ge", "Si", "Si", "Si", "Ge", "Ge", "Ge", "Ge", "Ge", "Si", "Si", "Ge", "Ge", "Ge", "Si", "Si", "Ge", "Ge", "Ge", "Si", "Ge", "Ge", "Ge", "Ge", "Si", "Ge", "Ge", "Si", "Ge", "Ge", "Ge", "Ge", "Ge", "Ge", "Si", "Si", "Ge", "Ge", "Ge", "Ge", "Ge", "Ge", "Ge", "Ge", "Ge", "Ge", "Ge", "Ge", "Ge", "Ge", "Ge", "Ge", "Ge", "Ge", "Ge", "Ge", "Ge", "Ge", "Sn", "Ge", "Ge", "Ge", "Ge", "Ge", "Ge", "Ge", "Ge", "Ge", "Sn", "Ge", "Ge", "Ge", "Ge", "Ge", "Ge", "Ge", "Ge", "Ge", "Ge", "Ge", "Ge", "Ge", "Ge", "Ge", "Ge"], "positions_A": [[0.004, 7.973, 0.681], [1.989, 7.961, 2.094], [1.968, 1.989, 3.489], [7.987, 2.0, 4.881], [7.962, 0.01, 6.192], [1.994, 7.964, 7.542], [1.993, 2.025, 8.922], [7.985, 1.999, 10.332], [7.959, 4.015, 0.706], [1.994, 4.023, 2.1], [1.993, 5.999, 3.468], [7.987, 5.989, 4.826], [0.025, 3.984, 6.198], [1.967, 4.021, 7.563], [1.989, 5.968, 8.911], [7.986, 5.992, 10.27], [3.991, 7.977, 0.687], [6.001, 7.962, 2.093], [6.024, 2.025, 3.468], [4.0, 1.974, 4.861], [4.024, 7.974, 6.212], [5.997, 7.963, 7.54], [5.996, 1.967, 8.914], [3.999, 2.003, 10.327], [4.026, 4.01, 0.712], [5.997, 4.023, 2.1], [5.998, 5.968, 3.447], [4.0, 6.016, 4.803], [3.968, 4.011, 6.219], [6.023, 4.021, 7.562], [6.0, 6.02, 8.905], [3.999, 5.988, 10.265], [0.004, 7.973, 11.699], [1.989, 7.961, 13.112], [1.968, 1.989, 14.507], [7.987, 2.0, 15.899], [7.959, 4.015, 11.724], [1.994, 4.023, 13.119], [1.993, 5.999, 14.486], [7.987, 5.989, 15.844], [3.991, 7.977, 11.705], [6.001, 7.962, 13.111], [6.024, 2.025, 14.486], [4.0, 1.974, 15.879], [4.026, 4.01, 11.73], [5.997, 4.023, 13.118], [5.998, 5.968, 14.465], [4.0, 6.016, 15.821], [0.002, 0.001, 17.244], [1.983, 0.017, 18.708], [1.981, 2.015, 20.124], [0.015, 2.013, 21.539], [0.079, 0.014, 22.9], [1.977, 0.02, 24.405], [1.995, 2.0, 25.879], [0.015, 2.014, 27.342], [0.02, 3.995, 17.265], [1.982, 3.98, 18.709], [1.997, 5.977, 20.103], [0.015, 5.974, 21.54], [0.0, 3.975, 22.983], [1.981, 3.98, 24.417], [1.915, 5.997, 25.793], [0.024, 5.976, 27.332], [3.996, 0.086, 17.325], [6.01, 0.017, 18.708], [6.009, 1.998, 20.145], [3.978, 2.013, 21.54], [3.909, 7.989, 22.923], [6.004, 0.015, 24.422], [5.988, 2.08, 25.966], [3.975, 2.018, 27.354], [3.981, 3.916, 17.348], [6.011, 3.98, 18.709], [5.992, 5.993, 20.124], [3.978, 5.976, 21.54], [3.995, 3.993, 23.004], [6.009, 3.971, 24.427], [6.085, 5.9, 25.879], [3.98, 5.982, 27.337], [0.002, 0.001, 28.755], [1.983, 0.017, 30.219], [1.981, 2.015, 31.635], [0.015, 2.013, 33.05], [0.02, 3.995, 28.776], [1.982, 3.98, 30.22], [1.997, 5.977, 31.614], [0.015, 5.974, 33.05], [3.996, 0.086, 28.836], [6.01, 0.017, 30.219], [6.009, 1.998, 31.656], [3.978, 2.013, 33.051], [3.981, 3.916, 28.859], [6.011, 3.98, 30.219], [5.992, 5.993, 31.635], [3.978, 5.976, 33.051]]}, "superlattice_after_relaxing": {"cell_A": [[7.99, 0.0, 0.0], [0.0, 7.99, 0.0], [0.0, 0.0, 33.793]], "symbols": ["Ge", "Ge", "Ge", "Si", "Si", "Ge", "Ge", "Ge", "Ge", "Ge", "Si", "Ge", "Si", "Si", "Si", "Ge", "Ge", "Ge", "Ge", "Ge", "Si", "Si", "Ge", "Ge", "Ge", "Si", "Si", "Ge", "Ge", "Ge", "Si", "Ge", "Ge", "Ge", "Ge", "Si", "Ge", "Ge", "Si", "Ge", "Ge", "Ge", "Ge", "Ge", "Ge", "Si", "Si", "Ge", "Ge", "Ge", "Ge", "Ge", "Ge", "Ge", "Ge", "Ge", "Ge", "Ge", "Ge", "Ge", "Ge", "Ge", "Ge", "Ge", "Ge", "Ge", "Ge", "Ge", "Ge", "Sn", "Ge", "Ge", "Ge", "Ge", "Ge", "Ge", "Ge", "Ge", "Ge", "Sn", "Ge", "Ge", "Ge", "Ge", "Ge", "Ge", "Ge", "Ge", "Ge", "Ge", "Ge", "Ge", "Ge", "Ge", "Ge", "Ge"], "positions_A": [[-0.009, 7.971, 0.67], [1.99, 7.963, 2.075], [1.967, 1.985, 3.487], [7.989, 2.001, 4.882], [7.962, 0.008, 6.189], [1.993, 7.963, 7.541], [1.992, 2.025, 8.923], [7.987, 1.996, 10.341], [7.964, 4.017, 0.704], [1.999, 4.02, 2.099], [1.998, 6.003, 3.458], [7.989, 5.988, 4.818], [0.027, 3.986, 6.196], [1.966, 4.022, 7.564], [1.988, 5.968, 8.912], [7.987, 5.995, 10.275], [4.006, 7.99, 0.677], [6.003, 7.965, 2.098], [6.027, 2.029, 3.47], [4.001, 1.974, 4.861], [4.025, 7.974, 6.212], [5.998, 7.962, 7.54], [5.997, 1.965, 8.917], [3.998, 2.003, 10.33], [4.025, 3.999, 0.696], [5.996, 4.021, 2.092], [5.996, 5.965, 3.442], [4.0, 6.017, 4.802], [3.967, 4.011, 6.22], [6.025, 4.022, 7.564], [6.001, 6.022, 8.907], [3.997, 5.988, 10.266], [0.009, 7.97, 11.716], [1.996, 7.959, 13.139], [1.971, 2.001, 14.525], [7.979, 1.998, 15.894], [7.957, 4.016, 11.728], [1.992, 4.025, 13.122], [1.996, 5.988, 14.509], [7.98, 5.99, 15.852], [3.985, 7.975, 11.709], [5.994, 7.96, 13.113], [6.019, 2.02, 14.488], [4.006, 1.999, 15.898], [4.027, 4.011, 11.735], [5.997, 4.025, 13.127], [5.994, 5.971, 14.475], [4.005, 5.989, 15.846], [-0.009, 0.018, 17.271], [1.995, -0.007, 18.695], [2.009, 2.021, 20.078], [0.02, 2.017, 21.49], [0.081, 0.029, 22.884], [1.973, 0.024, 24.399], [1.995, 2.0, 25.877], [0.02, 2.017, 27.343], [-0.015, 3.974, 17.265], [1.995, 4.0, 18.658], [1.988, 5.967, 20.099], [0.018, 5.973, 21.55], [0.002, 3.963, 22.971], [1.979, 3.977, 24.414], [1.913, 5.998, 25.787], [0.03, 5.974, 27.336], [4.003, -0.016, 17.289], [5.994, -0.007, 18.714], [5.98, 1.997, 20.125], [3.973, 2.014, 21.542], [3.905, 7.988, 22.921], [6.006, 0.018, 24.418], [5.988, 2.082, 25.97], [3.97, 2.021, 27.355], [4.008, 4.009, 17.284], [5.993, 4.0, 18.714], [5.998, 5.991, 20.145], [3.972, 5.972, 21.539], [3.992, 3.994, 23.006], [6.011, 3.967, 24.424], [6.089, 5.898, 25.881], [3.975, 5.98, 27.34], [0.006, 0.003, 28.752], [1.981, 0.023, 30.228], [1.973, 1.995, 31.687], [-0.009, 2.004, 33.104], [0.032, 3.993, 28.786], [1.98, 3.975, 30.265], [2.002, 5.998, 31.637], [-0.009, 5.989, 33.034], [3.992, 0.092, 28.837], [6.013, 0.024, 30.209], [6.021, 2.002, 31.653], [4.008, 2.001, 33.06], [3.967, 3.913, 28.871], [6.012, 3.976, 30.207], [5.991, 5.993, 31.605], [4.007, 5.993, 33.05]]}, "run_times": ["r²SCAN+rVV10 relaxation of a strained layer in VASP, 2 runs (32 atoms): 1,551 to 1,752 s each on 16 vCPUs (AMD EPYC).", "r²SCAN and HSE06 levels of a strained layer in VASP, 2 runs (32 atoms): 2,561 to 3,013 s each on 16 vCPUs (AMD EPYC).", "r²SCAN levels of a strained layer, without and with spin–orbit coupling, in VASP, 2 runs (32 atoms): 534 to 853 s each on 16 vCPUs (AMD EPYC, Intel Xeon).", "r²SCAN relaxation of the superlattice in VASP (96 atoms): 1,831 s on 60 vCPUs (AMD EPYC)."]}